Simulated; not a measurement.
{"step": "the O vacancy + H₂ → 2 H on its cations", "site": "a vacancy of O", "place": "1.0 Å into the amorphous SiO₂ from interface 1, the metal face, (0001), of Al₀.₂₅Ga₀.₇₅N under SiO₂", "stack": "SiO₂ on the polar faces of Al₀.₂₅Ga₀.₇₅N", "series": ["the reactions of one O vacancy (at O238, a vacancy of O) in a stack of SiO₂ on the polar faces of Al₀.₂₅Ga₀.₇₅N, by the reagent", "the step the O vacancy + H₂ → 2 H on its cations, at the O vacancy of amorphous SiO₂ in a stack of SiO₂ on the polar faces of Al₀.₂₅Ga₀.₇₅N, by its depth at interface 1, the metal face, (0001), of Al₀.₂₅Ga₀.₇₅N under SiO₂"], "model": "The clean cell has 266 atoms and is 11.5 × 11.5 Å in the plane. It repeats 12 Å of Al₀.₂₅Ga₀.₇₅N and 13 Å of amorphous SiO₂, with no vacuum. In the plane the Al₀.₂₅Ga₀.₇₅N has r²SCAN's lattice constant of GaN (a = 3.184 Å). About a quarter of each plane's cations are Al, at random, but its band edges are an ordered alloy's. The film is one small, fully bonded network of about 2.3 g/cm³, which stands in for the glass. Interface 1 has nine Ga–O and three Al–O bonds to the film. Interface 2 has seven N–Si and four N–Ga bonds to the film, with four Ga atoms in the film beside it. Both faces' bonding was chosen by counting electrons, to fill every bond and to offset the crystal's polarisation. The cell has one threefold Al atom and three threefold O atoms. The cell began with the bonds of a model of SiO₂ on the polar faces of GaN. That is one of 48 networks that were annealed by switching bonds under a model of springs, with six H atoms on chosen sorts of site. The learned potential PET-MAD relaxed the lowest, and r²SCAN chose among eight for a low energy, a clean gap, a small field in the channel and a usual density. The cell was aged until 47 anneals and pushes with PET-MAD proposed nothing that r²SCAN put 0.01 eV lower. r²SCAN then relaxed its atoms and its period. A real interface has many local structures, and this is only one.", "method": "Plane-wave PAW DFT in our DFT code, with waves that fade out about a cutoff of 510 eV and end at 561, the one k-point (¼, ¼, ¼) and 0.01 eV of Gaussian smearing. A model of springs sketched routes for this step, with its possible partners and the sides from which they meet. PET-MAD and another learned potential followed those, and proposed 2 routes. The meta-GGA r²SCAN took a single point at each one's top, and relaxed the ends of each, with all atoms free in a fixed lattice. It ran a climbing-image nudged elastic band of five inner images on 2 of them, and the one with about the lowest top is given, with a preference for the named bonds and for low ends. The screened hybrid HSE06 then relaxed that route's ends and band again. The values in the double range-separated hybrid HISS are single points on HSE06's structures. The values in r²SCAN+rVV10 and the GGA RPBE are single points on r²SCAN's structures. The periodic images of each stage's fitted dipole are removed by this study's own model of layered dielectrics. Every functional's start, top and end were solved with a search for lower electronic states. This is one step at one site of one model, and another mechanism can be lower. The energies have no vibrations, tunnelling or temperature.", "known_errors": "Against 10 measured activation energies of H₂'s reaction with dangling bonds and of the H's loss, with zero-point terms, HSE06 was 0.35 eV off on average (16% of their size). That missed our marks, but beat predicting no change between like cases. The others' mean misses were: HISS 0.36 eV (17%), r²SCAN 0.39 eV (18%). At the Si and Ge of a channel, its barriers counted from H₂ in the gas were on average 0.33 eV too low (21%), and its energies to free an H atom 0.48 eV too high (18%). Some of the measured barriers count from H₂ dissolved in the oxide, which could move that first error by 0.1 eV (6%) either way. Those are all in Si, SiGe, SiC or SiO₂, and no other material's, passivant's or step's energy was checked. In 162 cases drawn at random, a wider search from another seed found a top over 0.1 eV lower in r²SCAN for 11, by up to 1.05 eV (65% of its barrier). In 124 cases, VASP's r²SCAN barrier on the same structures differed by 0.01 eV on average (0.9%). A site alone was relaxed once from the clean stack's structure, with no search for lower forms. ", "notes": ["In r²SCAN another route's start, with the reactants placed otherwise, lies 0.15 eV under this one's, so the barrier from there is that much higher.", "The two paths differ in whether Ga150–O243 changes, so some of the functionals' spread may come from that."], "conventions": "The reaction energy is the end's less the start's. Each is this route's own local minimum, with the reactants or the products side by side, and their lowest form can lie well under it. Atoms keep their numbers in the clean stack, but for added ones and the site's own H, which follow those, and z runs across the layers. Each near atom is given in one periodic image, so a bond may cross the cell's edge. An IAO charge is an atom's charge in our DFT code's intrinsic atomic orbitals.", "bonds_in_HSE06": {"broken": ["Al145–Si185", "H267–H268"], "formed": ["Al145–H268", "Si185–H267"]}, "barrier_eV": {"HSE06": 0.5, "HISS": 0.6, "r²SCAN": 0.41, "r²SCAN+rVV10": 0.41, "RPBE": 0.42}, "reverse_barrier_eV": {"HSE06": 1.37, "HISS": 1.57, "r²SCAN": 1.33, "r²SCAN+rVV10": 1.31, "RPBE": 1.24}, "reaction_energy_eV": {"HSE06": -0.87, "HISS": -0.97, "r²SCAN": -0.92, "r²SCAN+rVV10": -0.9, "RPBE": -0.82}, "eV over the neutral site alone and H₂ in the gas": {"start": {"HSE06": 0.6, "HISS": 0.58, "r²SCAN": 0.56, "r²SCAN+rVV10": 0.46, "RPBE": 0.83}, "top": {"HSE06": 1.11, "HISS": 1.18, "r²SCAN": 0.97, "r²SCAN+rVV10": 0.87, "RPBE": 1.25}, "end": {"HSE06": -0.26, "HISS": -0.39, "r²SCAN": -0.36, "r²SCAN+rVV10": -0.44, "RPBE": 0.01}}, "agreement_of_the_functionals": {"spread_of_the_barrier": "0.19 eV, or 38% of HSE06's barrier", "all_give_the_reaction_energy_one_sign": true}, "paths": {"HSE06": {"distance_along_it_angstrom": [0.0, 0.4, 0.8, 1.75, 2.29, 2.77, 3.28], "uncorrected_energy_eV": [0.0, 0.02, 0.05, 0.5, -0.41, -0.83, -0.87], "lengths_angstrom": {"Al145–Si185": [2.62, 2.63, 2.67, 2.95, 3.08, 3.33, 3.43], "Al145–H268": [2.37, 2.42, 2.3, 1.78, 1.66, 1.63, 1.61], "Si185–H267": [3.04, 2.79, 2.62, 2.05, 1.59, 1.48, 1.47], "H267–H268": [0.75, 0.76, 0.76, 0.98, 1.57, 1.96, 1.97]}}, "r²SCAN": {"distance_along_it_angstrom": [0.0, 0.53, 1.19, 1.72, 2.31, 2.9, 3.47], "uncorrected_energy_eV": [0.0, 0.01, 0.13, 0.41, -0.52, -0.9, -0.92], "lengths_angstrom": {"Al145–Si185": [2.63, 2.65, 2.76, 2.95, 3.1, 3.37, 3.46], "Al145–H268": [2.38, 2.38, 2.05, 1.79, 1.66, 1.64, 1.61], "Ga150–O243": [2.14, 2.14, 2.15, 2.16, 2.2, 2.38, 2.64], "Si185–H267": [3.01, 2.7, 2.44, 2.07, 1.59, 1.49, 1.47], "H267–H268": [0.75, 0.76, 0.78, 0.99, 1.62, 2.05, 1.99]}}}, "hydrogen's_vibrations_in_r²SCAN": {"moving_atoms_with_all_others_held": ["H267", "H268"], "harmonic_modes_per_cm": {"start": [315, 450, 519, 691, 739, 4190], "top": ["845i", 597, 1063, 1150, 1610, 1688], "end": [649, 813, 860, 949, 1817, 2197], "H₂ in the gas": [4437]}, "zero_point_energy_to_add_eV": {"barrier": {"H": -0.049, "D": -0.035}, "top_over_H₂_in_the_gas": {"H": 0.1, "D": 0.07}, "reverse_barrier": {"H": -0.073, "D": -0.052}, "reaction_energy": {"H": 0.024, "D": 0.017}}}, "rates": {"about": "Estimates as (kT/h) exp(−barrier/kT), with any zero-point term above, and with no entropy or tunnelling. They are for atoms that already lie as at that end, so the supply of a reactant isn't in them. A barrier under 0.15 eV has none, nor has a path with no top between its ends, or an end that is held or that lies over a dip. The isotope ratio is from the harmonic partition functions of the modes above. An error of 0.1 eV is a factor of 18 at 125 °C, and of 6 at 400 °C.", "forward at 125 °C": {"log10_per_second": {"HSE06": 7.2, "HISS": 5.9, "r²SCAN": 8.3, "r²SCAN+rVV10": 8.3, "RPBE": 8.2}, "spread_in_decades": 2.4, "rate_over_that_with_D_for_every_moving_H": 2.4}, "forward at 400 °C": {"log10_per_second": {"HSE06": 9.8, "HISS": 9.0, "r²SCAN": 10.4, "r²SCAN+rVV10": 10.4, "RPBE": 10.4}, "spread_in_decades": 1.4, "rate_over_that_with_D_for_every_moving_H": 2.1}, "reverse at 125 °C": {"log10_per_second": {"HSE06": -3.5, "HISS": -6.0, "r²SCAN": -3.0, "r²SCAN+rVV10": -2.7, "RPBE": -1.9}, "spread_in_decades": 4.1, "rate_over_that_with_D_for_every_moving_H": 2.1}, "reverse at 400 °C": {"log10_per_second": {"HSE06": 3.4, "HISS": 1.9, "r²SCAN": 3.7, "r²SCAN+rVV10": 3.9, "RPBE": 4.4}, "spread_in_decades": 2.5, "rate_over_that_with_D_for_every_moving_H": 1.7}}, "electrons_in_HSE06": {"gap of Al₀.₂₅Ga₀.₇₅N, eV": 3.72, "start": {"iao_charges": {"H267": 0.01, "H268": 0.07, "Si185": 1.28, "Al145": 0.77}, "localised orbitals over the valence edge of Al₀.₂₅Ga₀.₇₅N": [{"eV": 1.14, "spin": "both", "filling": 1.0, "largest_shares": {"Si185": 0.33, "Al145": 0.17, "N129": 0.08, "O153": 0.08}}]}, "top": {"iao_charges": {"H267": 0.06, "H268": -0.14, "Si185": 1.25, "Al145": 0.95}, "localised orbitals over the valence edge of Al₀.₂₅Ga₀.₇₅N": [{"eV": 1.89, "spin": "both", "filling": 1.0, "largest_shares": {"Si185": 0.23, "H268": 0.21, "H267": 0.17, "O153": 0.07}}]}, "end": {"iao_charges": {"H267": -0.19, "H268": -0.21, "Si185": 1.57, "Al145": 0.92}, "localised orbitals over the valence edge of Al₀.₂₅Ga₀.₇₅N": [{"eV": 0.7, "spin": "both", "filling": 1.0, "largest_shares": {"H268": 0.43, "N127": 0.11, "H267": 0.07}}]}}, "ends_in_HSE06": {"start": [{"atom": "H267", "bonds_angstrom": {"H268": 0.754}}, {"atom": "H268", "bonds_angstrom": {"H267": 0.754}}, {"atom": "Si185", "bonds_angstrom": {"O228": 1.639, "O153": 1.641, "O243": 1.769, "Al145": 2.619}, "bond_angles_degrees": [98.4, 99.8, 102.6, 103.5, 108.0, 139.6]}, {"atom": "Al145", "bonds_angstrom": {"N130": 1.922, "N129": 1.923, "N127": 1.961, "Si185": 2.619}, "bond_angles_degrees": [77.7, 104.1, 107.7, 107.8, 125.7, 126.2]}], "end": [{"atom": "H267", "bonds_angstrom": {"Si185": 1.47}}, {"atom": "H268", "bonds_angstrom": {"Al145": 1.608}}, {"atom": "Si185", "bonds_angstrom": {"H267": 1.47, "O153": 1.613, "O228": 1.617, "O243": 1.683}, "bond_angles_degrees": [102.1, 106.8, 108.6, 109.6, 110.0, 119.2]}, {"atom": "Al145", "bonds_angstrom": {"H268": 1.608, "N130": 1.899, "N127": 1.903, "N129": 1.97}, "bond_angles_degrees": [91.6, 97.8, 104.0, 107.1, 116.2, 140.5]}]}, "near_atoms_in_HSE06_angstrom": {"start": {"H268": [-0.22, 0.55, 0.28], "H267": [-0.38, -0.19, 0.27], "Al145": [1.0, -0.69, -1.34], "N127": [-0.79, -1.11, -2.03], "O247": [0.58, 2.38, 0.35], "O225": [-1.9, 0.5, 1.92], "Ga140": [-2.24, 0.06, -1.42], "N130": [1.36, 1.06, -2.02], "Ga146": [0.08, 2.41, -1.39], "O242": [1.96, 1.0, 2.11], "Si185": [2.15, -1.8, 0.74], "O151": [-3.01, -0.95, 0.06], "O261": [-1.15, -3.01, 0.26], "N128": [-1.76, 1.92, -1.91], "Si201": [1.97, 2.31, 1.17], "Si191": [-2.98, -0.71, 1.68], "Si180": [-1.05, 1.09, 3.16], "Ga139": [-1.28, -2.91, -1.52], "N129": [2.24, -1.91, -2.16], "O243": [1.42, -3.4, 0.62], "O228": [2.42, -1.48, 2.33], "Si204": [-0.15, -4.03, 0.99], "Si189": [2.88, -0.03, 2.92], "O153": [3.65, -2.03, 0.13], "Ga112": [-0.85, -1.11, -3.97], "Ga150": [1.79, -3.66, -1.46], "Ga115": [1.34, 1.13, -3.95], "Al136": [3.97, -1.48, -1.49]}, "top, those over 0.1 Å from the start": {"H268": [0.0, 0.0, 0.0], "H267": [0.73, -0.58, 0.32], "Al145": [0.86, -0.63, -1.43], "O247": [0.68, 2.43, 0.36], "O225": [-1.74, 0.45, 1.81], "O242": [2.03, 0.9, 2.05], "Si185": [2.21, -1.88, 0.87], "Si180": [-0.97, 1.08, 3.09], "N129": [2.17, -1.87, -2.09], "O228": [2.57, -1.57, 2.44]}, "end, those over 0.1 Å from the start": {"H268": [0.0, 0.0, -0.13], "H267": [1.46, -1.12, 0.56], "Al145": [0.73, -0.54, -1.46], "N127": [-0.92, -1.16, -2.18], "O247": [0.73, 2.44, 0.36], "O225": [-1.71, 0.47, 1.82], "N130": [1.35, 1.13, -2.11], "O242": [2.1, 0.81, 2.02], "Si185": [2.39, -2.12, 1.09], "O261": [-0.92, -2.93, 0.26], "Si201": [2.09, 2.2, 1.17], "Si191": [-2.84, -0.7, 1.65], "Si180": [-0.92, 1.06, 3.1], "N129": [2.12, -1.82, -2.01], "O243": [1.54, -3.56, 0.87], "O228": [2.78, -1.66, 2.59], "Si189": [3.05, -0.08, 2.97], "O153": [3.73, -2.17, 0.18], "Ga112": [-0.93, -1.12, -4.07]}}, "other_routes_in_r²SCAN": ["Its top lies 1.09 eV over the given one's."], "run_times": ["r²SCAN relaxation in our DFT code (266 atoms): 43 s on 16 vCPUs (AMD EPYC).", "r²SCAN single point with a search for lower states in our DFT code, 5 runs (265 to 267 atoms): 141 to 312 s each on 16 vCPUs (AMD EPYC, AMD EPYC 9R45, Intel Xeon).", "sketches of the reaction's routes from a model of springs: 5 s on 2 vCPUs (AMD EPYC).", "searches for saddles and their ends with a learned potential, and not DFT (267 atoms): 15 s on one shared H100.", "r²SCAN single point in our DFT code, 2 runs (267 atoms): 65 to 70 s each on 16 vCPUs (Intel Xeon).", "r²SCAN relaxation of a reaction's end in our DFT code, 5 runs (265 to 267 atoms): 119 to 580 s each on 16 vCPUs (AMD EPYC, Intel Xeon).", "search of the reaction's routes with the learned potential PET-MAD (267 atoms): 1,092 s on 16 vCPUs (AMD EPYC).", "r²SCAN elastic band in our DFT code, 2 runs (267 atoms): 1,699 to 2,557 s each on 16 vCPUs (Intel Xeon).", "HSE06 relaxation in our DFT code (266 atoms): 25 s on one H100.", "HSE06 single point with a search for lower states in our DFT code (266 atoms): 35 s on one H200.", "HSE06 relaxation of a reaction's end in our DFT code, 2 runs (265 to 267 atoms): 505 to 728 s each on 16 vCPUs (Intel Xeon).", "HSE06 relaxation of a reaction's end in our DFT code (267 atoms): 17 s on one H100.", "HSE06 elastic band in our DFT code (267 atoms): 2,503 s on 32 vCPUs (AMD EPYC).", "HSE06 single point with a search for lower states in our DFT code, 3 runs (267 atoms): 892 to 1,975 s each on 32 vCPUs (Intel Xeon).", "HSE06 single point with a search for lower states in our DFT code (265 atoms): 38 s on one H100.", "HISS single point with a search for lower states in our DFT code, 3 runs (267 atoms): 787 to 1,544 s each on 32 vCPUs (AMD EPYC, Intel Xeon).", "HISS single point with a search for lower states in our DFT code, 2 runs (265 to 266 atoms): 53 to 73 s each on one H100.", "RPBE single point with a search for lower states in our DFT code, 5 runs (265 to 267 atoms): 126 to 315 s each on 16 vCPUs (AMD EPYC, AMD EPYC 9755, Intel Xeon).", "r²SCAN+rVV10 single point with a search for lower states in our DFT code, 5 runs (265 to 267 atoms): 121 to 332 s each on 16 vCPUs (AMD EPYC, AMD EPYC 9755, Intel Xeon).", "r²SCAN displacements of hydrogen in our DFT code, 3 runs (267 atoms): 498 to 720 s each on 16 vCPUs (AMD EPYC 9755, Intel Xeon, Intel Xeon 6975P-C)."]}